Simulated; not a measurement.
{"molecule": "SiH2(NMe2)2", "what": "How bis(dimethylamino)silane ionises, takes up an electron and breaks into ions, in the gas", "formula": "C4H14N2Si", "ligands": {"NMe2": "dimethylamido"}, "about": "Each species is calculated as one molecule in vacuum, in its lowest form found. Molecules are chosen to fill series, and some have never been made.", "series": ["The ions of MH2(NMe2)2, in the gas", "The ions of Si(NMe2)2X2, in the gas", "The ions of SiH2X2, in the gas", "The ions of SiHₙ(NMe2)2, in the gas", "The ions of SiH₄₋ₙ(NMe2)ₙ, in the gas", "The ions of SiH2(NMe2)ₙ, in the gas", "Ions by the loss of H from MH2(NMe2)2, in the gas", "Ions by the loss of X from Si(NMe2)2X2, in the gas", "Ions by the loss of H from SiH2X2, in the gas", "Ions by the loss of H from SiH₄₋ₙ(NMe2)ₙ, in the gas", "Ions by the loss of H from SiH2(NMe2)ₙ, in the gas", "Ions by the loss of NMe2 from MH2(NMe2)2, in the gas", "Ions by the loss of NMe2 from Si(NMe2)2X2, in the gas", "Ions by the loss of X from SiH2X2, in the gas", "Ions by the loss of NMe2 from SiHₙ(NMe2)2, in the gas", "Ions by the loss of NMe2 from SiH₄₋ₙ(NMe2)ₙ, in the gas"], "method": {"program": "PySCF 2.15.1, with density fitting. Our own code converges most of its orbitals, by direct minimisation, moves the atoms, and does some of its sums in a faster order.", "structures": "Relaxed in ωB97X-D3(BJ) and def2-TZVP (def2-SVP on C and H past 12 atoms), with core potentials beyond Kr, and with diffuse s and p functions for an anion. Differences of its forces gave the harmonic vibrations. Hirshfeld's charges and spins rest on spherical, spin-restricted Hartree–Fock atoms in their ground configurations, with fractional fillings.", "search": "A neutral's shapes, conformers and spins were searched with the learned potential OrbMol-v2, and then with DFT. Each ion was relaxed in its likely spins, first in def2-SVP, from the neutral's structure, from forms that the potential proposed and, with up to 8 atoms, from stretched and bent ones. NMe2⁺ also started with a hydrogen moved on to the radical's N, O or S. An ion is given in the lowest form that any start reached, even if its bonds changed. Other isomers weren't searched for, and may lie lower.", "energies": "Differences of single points on those structures, with all electrons and scalar relativity (X2C), in x2c-TZVPPall with diffuse s, p and d functions (on H, x2c-TZVPall with a diffuse s). Each electronic state is the lowest found in ωB97X-D3(BJ), and the other methods start from it. Open shells are unrestricted, and so is a singlet where that was found to lower it. The main method is ωB97M-V, whose VV10 term is added after convergence, and B2GP-PLYP is a double hybrid. Each species has the spin that is lowest in ωB97M-V, unless all three other functionals put another lower. PBE0, and r²SCAN more so, tend to spread a hole or an extra electron too widely, which makes such ions too stable. An anion counts only if it holds its electron, in ωB97M-V and at its own structure, since the energy of one that doesn't depends on the basis.", "CCSD(T)": "On BHandHLYP's determinant of the same state, in x2c-QZVPPall with diffuse s to f functions (on H, x2c-TZVPPall with diffuse s and p). The empty orbitals are cut to the natural ones with fillings over about 10⁻⁴, and MP2 adds the rest. The valence is correlated, with the outer core of groups 1 to 12 and the filled d shell of groups 13 and 14. It isn't extrapolated to a complete basis.", "shared_terms": "Every method's value includes the same spin–orbit shift, from two-component X2C with Boettger's screening, in a split-valence basis, with 30% exact and 70% non-collinear Slater exchange, whose spin part is scaled where a transition metal's spin would otherwise change. In tests that scaling itself lowered a state by up to 0.14 eV (2% of an ionisation energy), and which states had it isn't recorded. The shift can also miss much of a degenerate level's lowering, which matters most in small radicals of heavy metals. Adiabatic values and thresholds are for 0 K, with the same unscaled zero-point energies. Vertical ones have none. An affinity is positive where the anion lies below the neutral.", "neutrals_whose_search_was_refined_in_PBE0-D3(BJ)_in_dft": ["SiH2(NMe2)2", "SiH(NMe2)2", "SiH2(NMe2)", "NMe2"]}, "checks_against_measurements": ["On 58 measured vertical ionisation energies of main-group molecules (all closed-shell, and mostly halides, hydrides and organics), ωB97M-V is off by a mean of 0.14 eV (1.3%), which passes the limit of 3% that was set beforehand, as do its trends. It had no case like this one, so this counts as unchecked.", "On 34 measured adiabatic ionisation energies of main-group molecules (mostly small hydrides, halides and alkyls, and none of Ga, In, Sn or Zn), ωB97M-V is off by a mean of 0.16 eV (1.6%), which passes the limit of 3% that was set beforehand, as do its trends. It had no case like this one, so this counts as unchecked.", "On 16 measured thresholds of dissociative ionisation (of halomethanes, three hydrides and three carbonyls), ωB97M-V is off by a mean of 0.25 eV (2.1%), which passes the limit of 3% that was set beforehand, as do its trends. It had no case like this one, so this counts as unchecked.", "Vertical affinities and the other thresholds have no check of their own."], "check_of_the_search": "120 of these molecules, of up to 25 atoms, were drawn at random and calculated again from other starts, with twice the search. Of 63 main-group ones, 59 kept their ionisation energies and adiabatic affinity within 0.05 eV (about 0.5% of an ionisation energy), and in 1 a value changed by over 0.2 eV or only one search found the ion. Of 57 with a transition metal, 54 kept their ionisation energies and adiabatic affinity within 0.05 eV (about 0.5% of an ionisation energy), and in none a value changed by over 0.2 eV or only one search found the ion.", "check_in_a_second_code": "Psi4 1.11 repeated ωB97M-V's single points for 56 small molecules drawn at random, from its own first guess and with no search for the electronic state. Of 99 adiabatic ionisation energies and affinities, 88 agree within 0.02 eV (about 0.2% of an ionisation energy, or 1% of an affinity), and 9 differ by over 0.1 eV. In 8 of those Psi4's total energies are the higher, as they would be if it stopped in a higher state. The median difference is 0.3 meV. ", "ionisation": {"vertical_ionisation_energy": {"eV": {"ωB97M-V": 8.29, "PBE0-D3(BJ)": 7.91, "r²SCAN-D4": 7.65, "B2GP-PLYP-D3(BJ)": 8.28, "CCSD(T)": 8.37}, "agreement": "They agree on its sign, and span 0.72 eV (9% of ωB97M-V's).", "of_which_eV": {"spin–orbit": 0.0}}, "adiabatic_ionisation_energy": {"eV": {"ωB97M-V": 7.69, "PBE0-D3(BJ)": 7.39, "r²SCAN-D4": 7.18, "B2GP-PLYP-D3(BJ)": 7.53, "CCSD(T)": 7.69}, "agreement": "They agree on its sign, and span 0.51 eV (7% of ωB97M-V's).", "of_which_eV": {"zero-point": -0.03, "spin–orbit": 0.0}}, "the_ion's_relaxation_from_the_neutral's_structure_in_ωB97M-V_eV": -0.57, "the_orbital_that_is_emptied_in_ωB97M-V": {"percent_on": {"N 2p": 68, "H 1s": 25}, "rms_radius_Å": 1.8, "without_that_electron_it_is_a": "doublet"}}, "attachment": {"notes": ["At the neutral's structure, SiH2(NMe2)2⁻ isn't bound in these calculations, so no vertical affinity is given.", "No form of SiH2(NMe2)2⁻ was found that holds its electron and lies less than 1 eV above SiH2(NMe2)2, in ωB97X-D3(BJ) and without zero-point energy."]}, "breaking": {"a_threshold_is": "The least energy that an electron has to bring, for two parts at rest in their lowest forms. An ion can appear later than that, since no barrier or rate of breaking is calculated, and attachment happens only at the molecule's resonances, which aren't calculated either. A negative threshold means that the step gives out energy. To break a bond into neutrals or an ion pair, an electron usually has to excite the molecule first, which can take several eV more than the energy given. Only the breaks that are listed were calculated, and another, such as one within a ligand or the loss of H2 or HX, may need less.", "breaks": [{"parts": [{"species": "SiH(NMe2)2", "name": "bis(dimethylamido)hydridosilicon", "spins": {"SiH(NMe2)2": "doublet", "SiH(NMe2)2⁺": "singlet", "SiH(NMe2)2⁻": "singlet"}, "in_ωB97M-V_eV": {"adiabatic ionisation energy": 5.32, "adiabatic electron affinity": 1.12}}, {"species": "H", "name": "hydrogen atom", "spins": {"H": "doublet", "H⁺": "singlet", "H⁻": "singlet"}, "in_ωB97M-V_eV": {"adiabatic ionisation energy": 13.45, "adiabatic electron affinity": 0.76}}], "thresholds": [{"bond dissociation energy at 0 K": "SiH2(NMe2)2 → SiH(NMe2)2 + H", "eV": {"ωB97M-V": 3.96, "PBE0-D3(BJ)": 3.7, "r²SCAN-D4": 3.69, "B2GP-PLYP-D3(BJ)": 3.84, "CCSD(T)": 3.93}, "agreement": "They agree on its sign, and span 0.27 eV (7% of ωB97M-V's).", "of_which_eV": {"zero-point": -0.26, "spin–orbit": 0.0}}, {"dissociative ionisation": "e⁻ + SiH2(NMe2)2 → SiH(NMe2)2⁺ + H + 2 e⁻", "eV": {"ωB97M-V": 9.28, "PBE0-D3(BJ)": 9.22, "r²SCAN-D4": 9.23, "B2GP-PLYP-D3(BJ)": 9.17, "CCSD(T)": 9.3}, "agreement": "They agree on its sign, and span 0.13 eV (1% of ωB97M-V's).", "of_which_eV": {"zero-point": -0.17, "spin–orbit": 0.0}, "dissociation_energy_of_SiH2(NMe2)2⁺_into_these_in_ωB97M-V_eV": 1.59}, {"dissociative ionisation": "e⁻ + SiH2(NMe2)2 → SiH(NMe2)2 + H⁺ + 2 e⁻", "eV": {"ωB97M-V": 17.41, "PBE0-D3(BJ)": 17.34, "r²SCAN-D4": 17.3, "B2GP-PLYP-D3(BJ)": 17.41, "CCSD(T)": 17.53}, "agreement": "They agree on its sign, and span 0.23 eV (1% of ωB97M-V's).", "of_which_eV": {"zero-point": -0.26, "spin–orbit": 0.0}, "dissociation_energy_of_SiH2(NMe2)2⁺_into_these_in_ωB97M-V_eV": 9.72}, {"dissociative attachment": "e⁻ + SiH2(NMe2)2 → SiH(NMe2)2⁻ + H", "eV": {"ωB97M-V": 2.83, "PBE0-D3(BJ)": 2.78, "r²SCAN-D4": 2.82, "B2GP-PLYP-D3(BJ)": 2.91, "CCSD(T)": 2.86}, "agreement": "They agree on its sign, and span 0.13 eV (5% of ωB97M-V's).", "of_which_eV": {"zero-point": -0.35, "spin–orbit": 0.0}}, {"dissociative attachment": "e⁻ + SiH2(NMe2)2 → SiH(NMe2)2 + H⁻", "eV": {"ωB97M-V": 3.19, "PBE0-D3(BJ)": 3.12, "r²SCAN-D4": 3.01, "B2GP-PLYP-D3(BJ)": 3.33, "CCSD(T)": 3.2}, "agreement": "They agree on its sign, and span 0.32 eV (10% of ωB97M-V's).", "of_which_eV": {"zero-point": -0.26, "spin–orbit": 0.0}}, {"ion pair": "e⁻ + SiH2(NMe2)2 → SiH(NMe2)2⁺ + H⁻ + e⁻", "eV": {"ωB97M-V": 8.52, "PBE0-D3(BJ)": 8.64, "r²SCAN-D4": 8.55, "B2GP-PLYP-D3(BJ)": 8.66, "CCSD(T)": 8.58}, "agreement": "They agree on its sign, and span 0.14 eV (2% of ωB97M-V's).", "of_which_eV": {"zero-point": -0.17, "spin–orbit": 0.0}}]}, {"parts": [{"species": "SiH2(NMe2)", "name": "(dimethylamido)dihydridosilicon", "spins": {"SiH2(NMe2)": "doublet", "SiH2(NMe2)⁺": "singlet", "SiH2(NMe2)⁻": "singlet"}, "in_ωB97M-V_eV": {"adiabatic ionisation energy": 6.2, "adiabatic electron affinity": 1.17}}, {"species": "NMe2", "name": "dimethylaminyl radical", "spins": {"NMe2": "doublet", "NMe2⁺": "singlet", "NMe2⁻": "singlet"}, "in_ωB97M-V_eV": {"adiabatic ionisation energy, to NMe2⁺ (rearranged)": 5.76, "adiabatic electron affinity": 0.47}, "notes": ["NMe2⁺ has 1 stretched or broken C–H bond (1.97 Å) and 1 new N–H contact at a bonding distance (1.02 Å).", "In the search's def2-SVP, the lowest form with the neutral's bonds is a triplet 3.2 eV higher, which may not be a minimum."]}], "thresholds": [{"bond dissociation energy at 0 K": "SiH2(NMe2)2 → SiH2(NMe2) + NMe2", "eV": {"ωB97M-V": 3.99, "PBE0-D3(BJ)": 3.74, "r²SCAN-D4": 3.58, "B2GP-PLYP-D3(BJ)": 3.93, "CCSD(T)": 4.01}, "agreement": "They agree on its sign, and span 0.43 eV (11% of ωB97M-V's).", "of_which_eV": {"zero-point": -0.2, "spin–orbit": 0.0}}, {"dissociative ionisation": "e⁻ + SiH2(NMe2)2 → SiH2(NMe2)⁺ + NMe2 + 2 e⁻", "eV": {"ωB97M-V": 10.18, "PBE0-D3(BJ)": 10.12, "r²SCAN-D4": 10.0, "B2GP-PLYP-D3(BJ)": 10.13, "CCSD(T)": 10.24}, "agreement": "They agree on its sign, and span 0.24 eV (2% of ωB97M-V's).", "of_which_eV": {"zero-point": -0.14, "spin–orbit": 0.0}, "dissociation_energy_of_SiH2(NMe2)2⁺_into_these_in_ωB97M-V_eV": 2.5}, {"dissociative ionisation": "e⁻ + SiH2(NMe2)2 → SiH2(NMe2) + NMe2⁺ (rearranged) + 2 e⁻", "eV": {"ωB97M-V": 9.75, "PBE0-D3(BJ)": 9.63, "r²SCAN-D4": 9.57, "B2GP-PLYP-D3(BJ)": 9.66, "CCSD(T)": 9.75}, "agreement": "They agree on its sign, and span 0.18 eV (2% of ωB97M-V's).", "of_which_eV": {"zero-point": -0.05, "spin–orbit": 0.0}, "dissociation_energy_of_SiH2(NMe2)2⁺_into_these_in_ωB97M-V_eV": 2.06}, {"dissociative attachment": "e⁻ + SiH2(NMe2)2 → SiH2(NMe2)⁻ + NMe2", "eV": {"ωB97M-V": 2.82, "PBE0-D3(BJ)": 2.74, "r²SCAN-D4": 2.62, "B2GP-PLYP-D3(BJ)": 2.96, "CCSD(T)": 2.89}, "agreement": "They agree on its sign, and span 0.34 eV (12% of ωB97M-V's).", "of_which_eV": {"zero-point": -0.27, "spin–orbit": 0.0}}, {"dissociative attachment": "e⁻ + SiH2(NMe2)2 → SiH2(NMe2) + NMe2⁻", "eV": {"ωB97M-V": 3.52, "PBE0-D3(BJ)": 3.34, "r²SCAN-D4": 3.18, "B2GP-PLYP-D3(BJ)": 3.47, "CCSD(T)": 3.5}, "agreement": "They agree on its sign, and span 0.34 eV (10% of ωB97M-V's).", "of_which_eV": {"zero-point": -0.28, "spin–orbit": 0.0}}, {"ion pair": "e⁻ + SiH2(NMe2)2 → SiH2(NMe2)⁻ + NMe2⁺ (rearranged) + e⁻", "eV": {"ωB97M-V": 8.58, "PBE0-D3(BJ)": 8.63, "r²SCAN-D4": 8.61, "B2GP-PLYP-D3(BJ)": 8.69, "CCSD(T)": 8.62}, "agreement": "They agree on its sign, and span 0.11 eV (1% of ωB97M-V's).", "of_which_eV": {"zero-point": -0.12, "spin–orbit": 0.0}}]}], "notes": ["In ωB97M-V the lowest dissociative ionisation here is e⁻ + SiH2(NMe2)2 → SiH(NMe2)2⁺ + H + 2 e⁻, at 9.28 eV. It's the lowest in the other methods too.", "In ωB97M-V the lowest dissociative attachment here is e⁻ + SiH2(NMe2)2 → SiH2(NMe2)⁻ + NMe2, at 2.82 eV. Another is lower in B2GP-PLYP-D3(BJ) and CCSD(T)."]}, "structures": [{"species": "SiH2(NMe2)2", "spin": "singlet", "in_ωB97X-D3(BJ)": {"parts": [{"part": "Si", "count": 1, "Hirshfeld_charge_e": 0.38}, {"part": "H", "count": 2, "distances_Å": {"Si–H": 1.493}, "Hirshfeld_charge_e": -0.09}, {"part": "NMe2", "count": 2, "distances_Å": {"Si–N": 1.714}, "Hirshfeld_charge_e": -0.09}], "angles_degrees": {"H–Si–H": [108], "H–Si–N": [104, 116], "N–Si–N": [110]}, "zero_point_energy_eV": 5.003, "atoms_Å": "Si 0.000 0.000 0.000; H -1.170 -0.896 -0.238; H -0.036 1.098 -1.012; C 2.689 -0.572 0.179; N 1.348 -1.054 -0.088; C 1.300 -2.370 -0.690; H 2.646 0.417 0.658; H 3.226 -1.255 0.863; H 3.291 -0.483 -0.746; H 1.791 -3.119 -0.041; H 0.257 -2.684 -0.840; H 1.809 -2.399 -1.674; C -0.370 2.213 1.657; N 0.016 0.827 1.501; C 0.138 0.101 2.749; H 0.362 2.759 2.281; H -0.417 2.710 0.677; H -1.362 2.319 2.140; H 0.460 -0.933 2.556; H -0.818 0.067 3.307; H 0.893 0.570 3.408"}}, {"species": "SiH2(NMe2)2⁺", "spin": "doublet", "⟨S²⟩_in_ωB97M-V": 0.76, "starts_relaxed": {"by the learned potential": 28, "by DFT": 3}, "in_ωB97X-D3(BJ)": {"parts": [{"part": "Si", "count": 1, "Hirshfeld_charge_e": 0.49, "Hirshfeld_spin": 0.02}, {"part": "H", "count": 2, "distances_Å": {"Si–H": 1.471}, "Hirshfeld_charge_e": -0.04, "Hirshfeld_spin": 0.0}, {"part": "NMe2", "count": 2, "distances_Å": {"Si–N": 1.744}, "Hirshfeld_charge_e": 0.29, "Hirshfeld_spin": 0.48}], "angles_degrees": {"H–Si–H": [118], "H–Si–N": [110], "N–Si–N": [98]}, "zero_point_energy_eV": 4.971, "atoms_Å": "Si 0.000 0.000 0.000; H -0.269 0.105 -1.442; H 0.448 1.205 0.714; C 1.776 -1.445 1.587; N 1.106 -1.315 0.303; C 1.083 -2.516 -0.516; H 1.273 -2.196 2.223; H 2.812 -1.783 1.422; H 1.799 -0.481 2.112; H 0.610 -2.313 -1.487; H 2.117 -2.856 -0.690; H 0.540 -3.333 -0.008; C -2.226 -1.674 0.156; N -1.395 -0.677 0.810; C -1.526 -0.601 2.255; H -1.975 -2.691 0.507; H -2.105 -1.624 -0.935; H -3.283 -1.484 0.404; H -2.581 -0.409 2.514; H -0.909 0.213 2.658; H -1.231 -1.554 2.730"}}], "run_times": ["ωB97X-D3(BJ) relaxations of a neutral species, with its vibrations, and its single points in four functionals and with spin–orbit coupling, and its ions at that structure, its Hartree–Fock orbitals and its dipole in small fields, in PySCF, 2 runs (20 to 21 atoms): 744 to 1,270 s each on 8 vCPUs (AMD EPYC).", "CCSD(T) in a quadruple-zeta basis, in PySCF, 9 runs (20 to 21 atoms): 544 to 5,826 s each on 16 vCPUs (AMD EPYC, Intel Xeon).", "search over the ions' shapes, conformers and spins, with the learned potential OrbMol-v2, 4 runs (9 to 21 atoms): 43 to 108 s each on 4 vCPUs (AMD EPYC).", "ωB97X-D3(BJ) relaxations of a cation, with its vibrations, and its single points in four functionals and with spin–orbit coupling, in PySCF, 2 runs (20 to 21 atoms): 693 to 990 s each on 8 vCPUs (AMD EPYC).", "ωB97X-D3(BJ) relaxations of an anion, in PySCF (21 atoms): 425 s on 8 vCPUs (Intel Xeon).", "ωB97X-D3(BJ) relaxations of an anion, with its vibrations, and its single points in four functionals and with spin–orbit coupling, in PySCF (20 atoms): 808 s on 8 vCPUs (AMD EPYC).", "ωB97X-D3(BJ) relaxations of a neutral species, with its vibrations, and its single points in four functionals and with spin–orbit coupling, and its ions at that structure, its Hartree–Fock orbitals and its dipole in small fields, in PySCF, 3 runs (1 to 12 atoms): 6 to 854 s each on 4 vCPUs (AMD EPYC).", "CCSD(T) in a quadruple-zeta basis, in PySCF, 6 runs (1 to 9 atoms): 4 to 250 s each on 4 vCPUs (AMD EPYC, Intel Xeon).", "ωB97X-D3(BJ) relaxations of a cation, with its vibrations, and its single points in four functionals and with spin–orbit coupling, in PySCF, 3 runs (1 to 12 atoms): 4 to 521 s each on 4 vCPUs (AMD EPYC, Intel Xeon).", "ωB97X-D3(BJ) relaxations of an anion, with its vibrations, and its single points in four functionals and with spin–orbit coupling, in PySCF, 3 runs (1 to 12 atoms): 4 to 686 s each on 4 vCPUs (AMD EPYC).", "CCSD(T) in a quadruple-zeta basis, in PySCF, 3 runs (12 atoms): 75 to 493 s each on 8 vCPUs (AMD EPYC, Intel Xeon)."]}